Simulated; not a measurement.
{"formula": "NiInF6", "space_group": "P-1", "property": "electronic permittivity and Born charges", "method": {"name": "HSE06 perturbation theory, with the ions held, on the structure from r²SCAN+U (U = 2.4 eV on Ni), in its magnetic order", "program": "dft", "known_error": "In our tests of HSE06 on 15 magnetic insulators, beside four in which it gave no value or didn't finish, the electronic permittivity was typically 6% from the measured one, and no crystal's mean error was much over 10%, except in two compounds of Eu, whose values were 20 and 51% too high."}, "notes": ["The indices and the reflectance, at normal incidence, hold well below the gap and above the vibrations, and the polarisability is by Clausius and Mossotti's relation. A single permittivity is a mean over directions, and the single index and the reflectance follow from the mean electronic permittivity. The principal indices are listed lowest first, and the birefringence is their spread.", "Tensors have x along a and y in the plane of a and b, and a Born tensor is that of the atom at its site's listed position, with a row for each direction of the field. An element's sites are numbered in the structure's order.", "The structure's stability wasn't tested in HSE06.", "The remaining notes are on the crystal's structure and ground state.", "In our tests on five chlorides and bromides, the gap in r²SCAN with a U was up to 1.5 eV too narrow. We have tested no fluoride, whose gap may be several eV too narrow.", "r²SCAN+U can choose the wrong magnetic order, or give one to a crystal that really has none.", "With a U, an order of the d orbitals can distort a crystal far more than it really does."], "caution": "Some of these results are doubtful; see the notes after them.", "values": {"electronic_permittivity": 2.66, "refractive_index": 1.63, "principal_refractive_indices": [1.57, 1.648, 1.67], "birefringence": 0.1, "reflectance_below_the_gap": 0.057, "electronic_polarisability_Å3_per_formula_unit": 8.39, "electronic_permittivity_tensor": [[2.64, 0.1, -0.06], [0.1, 2.6, 0.1], [-0.06, 0.1, 2.73]], "born_charges_e": [{"site": "Ni", "mean": 2.79, "tensor": [[2.75, -0.28, -0.04], [0.4, 2.7, 0.05], [-0.03, 0.1, 2.92]]}, {"site": "In", "mean": 3.63, "tensor": [[3.44, 0.6, -0.12], [-0.42, 3.6, 0.12], [-0.17, 0.01, 3.84]]}, {"site": "F1", "mean": -1.06, "tensor": [[-0.58, -0.12, -0.15], [-0.05, -1.46, -0.74], [-0.12, -0.74, -1.12]]}, {"site": "F2", "mean": -1.09, "tensor": [[-1.21, 0.28, -0.48], [0.34, -0.96, 0.33], [-0.48, 0.32, -1.12]]}, {"site": "F3", "mean": -1.06, "tensor": [[-1.31, -0.32, 0.71], [-0.27, -0.73, 0.33], [0.69, 0.37, -1.13]]}]}, "structure": {"cell": {"a": 4.911, "b": 4.969, "c": 5.35, "alpha": 64.76, "beta": 62.79, "gamma": 62.14}, "sites": [["Ni", "1a", 0, 0, 0], ["In", "1h", 0.5, 0.5, 0.5], ["F", "2i", 0.0807, 0.7732, 0.7678], ["F", "2i", 0.2385, 0.6139, 0.2445], ["F", "2i", 0.372, 0.0893, 0.765]], "relaxed_in": "r²SCAN+U (U = 2.4 eV on Ni)", "starting_structure": "a calculated one, made by putting other elements into a structure from the Materials Project or the Crystallography Open Database and relaxing it with the learned potential PET-OMat"}, "ground_state": {"method": "r²SCAN+U", "program": "dft", "energy_above_hull_meV_per_atom": 23, "magnetic_order": "ferromagnetic", "kind_of_order_is_decided_in_this_method": false}, "notes_on_the_results": {"notes": ["Where the gap without exact exchange is narrow or closed, as it is here, HSE06's electronic permittivity can be far off.", "The remaining notes are on the crystal's structure and ground state.", "The crystal's relaxation began in space group R-3 with 8 atoms in the primitive cell, and didn't keep that symmetry.", "The magnetic order is undecided, since the lowest states are too close to rank with confidence.", "The gap depends on the order: in r²SCAN+U and on the same k-points, another state, with opposed spins and no net moment, has a gap that is 0.15 eV wider."]}, "run_times": {"this_property": ["HSE06 single point (8 atoms, 100 k-points, spin-polarised): 6.4 min on 16 vCPUs (AMD EPYC).", "HSE06 DFPT permittivity and Born charges with their ground state (8 atoms, 100 k-points, further k-points of its own for the field's response, spin-polarised): 4.8 min on 16 vCPUs (AMD EPYC).", "Together these used 3.0 vCPU-hours."]}}